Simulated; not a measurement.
{"formula": "Al9CrO12(BO3)2", "space_group": "P1", "property": "piezoelectric response", "method": {"name": "r²SCAN+U (U = 1 eV on Cr), from the Berry phases and stresses of strained cells, the Born charges and the vibrations at Γ, at 0 K, with those charges from Berry phases, and with the electronic permittivity in HSE06, in its magnetic order", "program": "dft", "known_error": "In our tests of r²SCAN on three crystals like wurtzite, d₃₃ was 2 to 20% from the measured one, and a soft crystal's coefficients, or those whose electrons' and atoms' parts largely cancel, can be much further off; none of those tests was on a magnet."}, "notes": ["Perturbation theory here doesn't take r²SCAN with spin, so the electronic permittivity, on which k² and g rest in part, is HSE06's. In our tests HSE06's electronic permittivity was 5% below the measured one in MnO, and 7 to 25% below PBEsol+U's in four oxides.", "The coefficients are the independent ones of one domain, in Voigt's notation, with x along a and y in the plane of a and b. e is for a held strain, and d for a free crystal. Both change sign in the inverted crystal.", "The remaining notes are on the crystal's structure and ground state.", "In our tests on oxides, the gap in r²SCAN with a U missed measured ones by 0.5 eV on average, and was about as often too wide as too narrow.", "r²SCAN+U can choose the wrong magnetic order, or give one to a crystal that really has none."], "caution": "The crystal's structure or ground state is in some doubt; see the notes after the results.", "values": {"largest_longitudinal_e_C_per_m2": 0.14, "largest_longitudinal_d_pC_per_N": 0.9, "largest_shear_d_pC_per_N": 1.9, "size_of_hydrostatic_d_pC_per_N": 0.0, "largest_longitudinal_g_mV_m_per_N": 15.2, "largest_thickness_coupling_k2_percent": 0.1, "largest_shear_thickness_coupling_k2_percent": 0.4, "largest_clamped_film_e31f_C_per_m2": 0.18, "largest_harvesting_figure_GPa": 0.51, "e_C_per_m2": {"e11": 0.02, "e12": -0.01, "e13": 0.01, "e14": -0.01, "e15": 0.01, "e16": 0.03, "e21": -0.02, "e22": -0.12, "e23": 0.11, "e24": -0.01, "e25": -0.01, "e26": 0.0, "e31": 0.05, "e32": 0.01, "e33": -0.03, "e34": 0.11, "e35": 0.03, "e36": 0.0}, "d_pC_per_N": {"d11": 0.1, "d12": -0.1, "d13": 0.0, "d14": -0.1, "d15": 0.2, "d16": 0.3, "d21": 0.0, "d22": -0.9, "d23": 0.9, "d24": -0.1, "d25": -0.1, "d26": 0.0, "d31": 0.2, "d32": 0.1, "d33": -0.3, "d34": 1.2, "d35": 0.4, "d36": 0.0}}, "structure": {"cell": {"a": 5.722, "b": 7.715, "c": 8.049, "alpha": 90.11, "beta": 110.69, "gamma": 90.12}, "sites": [["Al", "1a", 0, 0, 0], ["Al", "1a", 0.0391, 0.3507, 0.0849], ["Al", "1a", 0.1074, 0.1831, 0.7199], ["Al", "1a", 0.1812, -0.0037, 0.3721], ["Al", "1a", 0.2913, 0.5009, 0.6008], ["Al", "1a", 0.3728, 0.6835, 0.2575], ["Al", "1a", 0.4436, 0.8495, 0.8956], ["Al", "1a", 0.4829, 0.5019, 0.9784], ["Al", "1a", 0.8755, 0.6831, 0.2549], ["Cr", "1a", 0.6043, 0.185, 0.7192], ["B", "1a", 0.7256, 0.9594, 0.4553], ["B", "1a", 0.7537, 0.4642, 0.518], ["O", "1a", 0.0746, 0.8169, 0.1517], ["O", "1a", 0.093, 0.1468, 0.1933], ["O", "1a", 0.1915, 0.9834, 0.8703], ["O", "1a", 0.192, 0.6108, 0.3965], ["O", "1a", 0.2718, 0.1091, 0.5745], ["O", "1a", 0.293, 0.4842, 0.1098], ["O", "1a", 0.3846, 0.6472, 0.7839], ["O", "1a", 0.3991, 0.3193, 0.8266], ["O", "1a", 0.4828, 0.8976, 0.3929], ["O", "1a", 0.5483, 0.7455, 0.1052], ["O", "1a", 0.5729, 0.404, 0.5813], ["O", "1a", 0.6797, 0.9769, 0.8738], ["O", "1a", 0.6931, 0.591, 0.3936], ["O", "1a", 0.7946, 0.0866, 0.5797], ["O", "1a", 0.8058, 0.4834, 0.1051], ["O", "1a", 0.8991, 0.8954, 0.3879], ["O", "1a", 0.9439, 0.2473, 0.8753], ["O", "1a", 0.9935, 0.3991, 0.5836]], "relaxed_in": "r²SCAN+U (U = 1 eV on Cr)", "starting_structure": "a calculated one from the Materials Project"}, "ground_state": {"method": "r²SCAN+U", "program": "dft", "energy_above_hull_meV_per_atom": 7, "magnetic_order": "ferromagnetic", "kind_of_order_is_decided_in_this_method": false}, "notes_on_the_results": {"notes": ["Elastic constants, with the atoms free and no field: C₁₁ = 339, C₁₂ = 133, C₁₃ = 111, C₂₂ = 262, C₂₃ = 125, C₃₃ = 237, C₄₄ = 86.5, C₅₅ = 80.5 and C₆₆ = 101 GPa, among others.", "The longitudinal e is largest in size along (x, y, z) = (−0.13, −0.46, 0.88), at −0.14 C/m². Of that, +0.02 comes from the electrons with the atoms held, and −0.16 from the atoms' shifts, to which the vibration at 514 cm⁻¹ (53% Al and 42% O, by kinetic energy) gives −0.10.", "A plate's most nearly longitudinal thickness vibration has a coupling k² of up to 0.1%, with the plate's normal along (x, y, z) = (−0.13, −0.41, 0.90). Along it, the static permittivity with the cell held is 6.9, and the stiffness against stretching is 257 GPa. A shear thickness vibration's k² is up to 0.4%, with the normal along (x, y, z) = (−0.11, −0.84, 0.53). Its motion is along (x, y, z) = (−0.06, 0.55, 0.83), with an e of 0.13 C/m² in size and a stiffness at zero field of 65.9 GPa. The static permittivity along that normal is 6.9.", "In a film that its substrate holds in the plane, the transverse coefficient e₃₁,f, which is the charge on its faces for a stretch in the plane, is up to 0.18 C/m² in size, with the film's normal along (x, y, z) = (0.00, −0.50, 0.87). With that normal, e₃₁,f is +0.18 C/m² for a stretch along (x, y, z) = (0.29, 0.83, 0.48), against +0.11 for one across that. Of the +0.18, 0.00 comes from the electrons with the atoms held, and +0.18 from the atoms' shifts, to which the vibration at 514 cm⁻¹ (53% Al and 42% O, by kinetic energy) gives +0.10. The harvesting figure e₃₁,f²/ε is up to 0.51 GPa, with the normal along (x, y, z) = (−0.04, −0.49, 0.87), where the film's relative permittivity is 6.9.", "In size, the largest longitudinal d is 0.9 pC/N, along (x, y, z) = (−0.13, −0.45, 0.89). The largest voltage coefficient g of a plate with electrodes on its faces, which is d over the free crystal's permittivity, both along its normal, is 15.2 mV m/N, along b. The largest shear coefficient of any cut is 1.9 pC/N in size, with the field along (x, y, z) = (−0.09, −0.85, 0.52), and the shear in a plane that contains the field. The hydrostatic coefficient, which is the polarisation that an equal pressure on all sides gives, is 0.0 pC/N in size.", "For comparison, the crystal was relaxed again and calculated wholly in PBEsol, with a U of 2.8 eV on Cr. Its volume there is 0.7% larger. Its gap on the k-mesh is then 3.53 eV. That gives a largest longitudinal e of 0.11 C/m² and d of 0.8 pC/N. That relaxation, and any run in PBEsol with phonons or Berry phases, count in this record's times, but not in its values.", "The remaining notes are on the crystal's structure and ground state.", "The magnetic order is undecided, since the lowest states are too close to rank with confidence.", "The gap depends on the order: in r²SCAN+U and on the same k-points, another state, with opposed spins and no net moment, has a gap that is 0.10 eV wider."]}, "run_times": {"this_property": ["r²SCAN+U finite-difference Γ-point phonons with their ground state (30 atoms, 32 k-points, spin-polarised): 33 min on 16 vCPUs (Intel Xeon).", "r²SCAN+U single point with Berry-phase polarisation, 194 runs (30 atoms, spin-polarised): from 9 s (36 k-points) to 62 s (60 k-points) on 16 vCPUs, summing to 68 min.", "HSE06 single point (30 atoms, 12 k-points, spin-polarised): 38 s on 16 vCPUs (Intel Xeon).", "HSE06 DFPT permittivity and Born charges with their ground state (30 atoms, 12 k-points, further k-points of its own for the field's response, spin-polarised): 5.7 min on 32 vCPUs (Intel Xeon).", "PBEsol+U single point, 2 runs (30 atoms, spin-polarised): 23 s (32 k-points) and 40 s (144 k-points) on 16 vCPUs (Intel Xeon).", "PBEsol+U relaxation (30 atoms, 32 k-points, spin-polarised, 6 steps): 29 s on 16 vCPUs (Intel Xeon).", "PBEsol+U single point with band energies, 3 runs (30 atoms, 144 k-points, spin-polarised): from 31 s (bands at 45 k-points) to 1.8 min (bands at 145 k-points) on 16 vCPUs, summing to 4.1 min.", "PBEsol+U DFPT Γ-point phonons, permittivity and Born charges with their ground state (30 atoms, 32 k-points, further k-points of its own for the field's response, spin-polarised): 3.7 min on 16 vCPUs (Intel Xeon).", "PBEsol+U single point with Berry-phase polarisation, 13 runs (30 atoms, 60 k-points, spin-polarised): 15 to 40 s each on 16 vCPUs, summing to 5.7 min.", "Together these used 34 vCPU-hours."]}}